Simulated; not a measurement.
{"formula": "RbAgThSe3", "space_group": "Cmcm", "property": "orbital make-up of the electronic states", "method": {"name": "r²SCAN+rVV10, with Löwdin's projections of the states", "program": "our DFT code", "known_error": "In our tests on 61 crystals, our DFT code and VASP agreed within 0.05 eV on a centre and 1 point on a share nine times in ten, but another choice of orbitals often changes a share by 10 to 60% of itself, and typically moves a centre by 0.1 eV, or by 0.3 for an early metal's d and 0.7 for a metal's p."}, "notes": ["Our DFT code projects the states on free atoms' orbitals, made orthogonal by Löwdin's method, and our own script averages over energy, so counts and shares are approximate.", "A shell's centre is the mean energy of the middle 80% of its filled states, over all its element's atoms, and its marks are the means around their 10% and 90% points. Its count includes its share of the bonds, so a formally empty shell has one too.", "Energies are from the valence-band top, and states are counted down to −12 eV, or −17 for Rb 4p, Th 6d and Se 4p. A shell may have gaps between its marks, so its centre is a mean and needn't be a level. Weight in a distant band can pull a mark far out, and the centre too.", "The shares of the highest filled and the lowest empty state are means over any states that are degenerate with them. Those within 0.3 eV can differ, since a flatter band nearby can outweigh that state.", "In reality the 5f states of Th are much changed by spin–orbit coupling and by correlation, which are left out, so their figures are only a rough guide.", "The rest of the states lies in shells that aren't named, such as most elements' outer s, or in no orbital, as between the atoms. Most metals' empty p shells aren't projected on, so their neighbours' counts and shares take in part of that weight.", "The d shell of Th is wide enough to take in part of the neighbours' states, so its weight in the filled states can be too high.", "The f shell of Th is empty in the free atom, so its count is mixed in from other states, and its weight in the filled states depends much on the projection.", "r²SCAN puts the empty f levels of Th too low, so their share of the lowest empty states can be too high.", "These states are calculated without spin–orbit coupling, which would split Rb 4p, Se 4p, Th 5f and Th 6d.", "The remaining notes are on the crystal's structure and ground state.", "r²SCAN+rVV10 puts Cu's and Ag's filled d levels too high, so such a compound's gap is typically 0.6 to 1.1 eV too narrow, and can close."], "structure": {"cell": {"a": 4.315, "b": 14.827, "c": 11.043}, "sites": [["Rb", "4c", 0, 0.2537, 0.25], ["Ag", "4c", 0, 0.5389, 0.25], ["Th", "4a", 0, 0, 0], ["Se", "4c", 0, 0.9324, 0.25], ["Se", "8f", 0, 0.3704, 0.5467]], "relaxed_in": "r²SCAN+rVV10", "starting_structure": "a calculated one from the Open Quantum Materials Database"}, "values": {"filled_shells": {"Rb 4p": {"electrons_per_atom": 6.0, "centre_eV": -10.38, "lower_mark_eV": -10.5, "upper_mark_eV": -10.3}, "Ag 4d": {"electrons_per_atom": 9.8, "centre_eV": -3.55, "lower_mark_eV": -4.2, "upper_mark_eV": -1.4}, "Th 6d": {"electrons_per_atom": 2.3, "centre_eV": null, "lower_mark_eV": null, "upper_mark_eV": -1.0}, "Th 5f": {"electrons_per_atom": 0.7, "centre_eV": -1.01, "lower_mark_eV": -3.9, "upper_mark_eV": -0.3}, "Se 4p": {"electrons_per_atom": 4.7, "centre_eV": -1.76, "lower_mark_eV": -3.8, "upper_mark_eV": -0.4}}, "shares_within_0.3_eV_of_the_valence_band_top_percent": {"Se 4p": 71, "Ag 4d": 16, "Th 5f": 8, "Th 6d": 2, "the rest": 3}, "shares_within_0.3_eV_of_the_conduction_band_bottom_percent": {"Th 6d": 66, "Se 4p": 9, "Th 5f": 9, "Ag 4d": 1, "the rest": 14}, "shares_of_the_highest_filled_state_percent": {"Se 4p": 69, "Ag 4d": 18, "Th 5f": 12, "the rest": 1}, "shares_of_the_lowest_empty_state_percent": {"Th 6d": 68, "Se 4p": 8, "Ag 4d": 1, "the rest": 22}}, "ground_state": {"method": "r²SCAN+rVV10", "program": "our DFT code", "energy_above_hull_meV_per_atom": 0, "magnetic_order": "none"}, "notes_on_the_results": {"notes": ["Part of Th 6d lies far down, among the s bands, which pull its lower mark down to −11.0 eV, and can pull its centre too, which comes out at −3.13 eV, so neither is given as a value.", "The highest energy at which Rb 4p holds most of the states is −10.24 eV, and the next band begins 5.85 eV above that."]}, "run_times": {"this_property": ["Our DFT code, r²SCAN+rVV10 single point with density of states (12 atoms, 108 k-points, 980-point k-mesh for the density of states): 69 s on 16 vCPUs (Intel Xeon)."]}}